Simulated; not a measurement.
{"formula": "La3CuO6", "space_group": "P2/m", "property": "surface energy and band edges", "of": {"face": "(1 1 0)", "termination": "O, with O at 0.39 Å and LaO at 0.81 Å beneath it as cut"}, "method": {"name": "r²SCAN on a slab, with HSE06 for the band edges that are marked so", "program": "dft", "known_error": "In our tests on ten faces, ionisation energies were on average 0.4 eV off in HSE06 and 0.8 in r²SCAN, and up to 1.1 and 1.7 too low (MgO), and seven faces' affinities 0.3 and 0.4 eV off on average, and up to 0.9 and 1.2; the surface energy is untested."}, "notes": ["The band edges are the crystal's own, and leave out the face's states in the gap.", "The cut breaks 17.1 La–O (2.45 to 2.93 Å) bonds per nm², for the two new faces together.", "The slab is bare and stoichiometric. A learned potential (PET-OMat) chose its cut and starting positions, from which r²SCAN relaxed it, with its middle held. A reconstruction may have been missed.", "The remaining notes are on the crystal's structure and ground state.", "In our tests on oxides and fluorides of Cu or Ag that is beyond divalent, the gap in r²SCAN was typically 45 to 65% narrower than HSE06's, which may itself be too wide."], "structure": {"cell": {"a": 3.983, "b": 5.605, "c": 6.849, "beta": 103.64}, "sites": [["La", "1a", 0, 0, 0], ["La", "2n", 0.3857, 0.5, 0.7191], ["Cu", "1c", 0, 0, 0.5], ["O", "2j", 0.5, 0.2546, 0], ["O", "4o", 0.1296, 0.237, 0.3439]], "relaxed_in": "r²SCAN", "starting_structure": "a calculated one, made by putting other elements into a structure from the Materials Project or the Crystallography Open Database and relaxing it with the learned potential PET-OMat", "slab": {"atoms": 60, "thickness_A": 19.1, "surface_cell": {"a": 6.88, "b": 6.85, "gamma": 82.1}}}, "values": {"surface_energy_J_per_m2": 0.8, "ionisation_energy_eV": 5.56, "electron_affinity_eV": 4.43, "ionisation_energy_hse06_eV": 6.35, "electron_affinity_hse06_eV": 4.01, "gap_at_face_eV": 0.9, "filled_surface_states_above_valence_top_eV": 0.23, "tensile_surface_stress_averaged_over_directions_N_per_m": 1.2, "outer_atoms_move_out_from_slab_middle_A": {"O": -0.28}}, "ground_state": {"method": "r²SCAN", "program": "dft", "energy_above_hull_meV_per_atom": 2, "magnetic_order": "none"}, "notes_on_the_results": {"notes": ["The remaining notes are on the crystal's structure and ground state.", "The crystal's relaxation began in space group P-1 with 10 atoms in the primitive cell, and ended within 0.03 Å of the higher symmetry of space group P2/m."]}, "run_times": {"this_property": ["The learned potential PET-OMat, first guess at the structure, which DFT may not use (10 atoms): 8 s on 4 vCPUs (Intel Xeon).", "The learned potential PET-OMat, screening and relaxations of candidate slabs, 3 runs (at most 128 atoms): from 80 s (1 face) to 5.7 min (13 faces) on 16 vCPUs (AMD EPYC), summing to 8.4 min.", "r²SCAN relaxation in a fixed cell, 6 runs (cell with vacuum): from 18 s (40 atoms, 9 k-points, 6 steps) to 54 s (60 atoms, 12 k-points, 6 steps) on 16 vCPUs (AMD EPYC), summing to 3.1 min.", "r²SCAN single point, 7 runs (cell with vacuum): from 15 s (40 atoms, 9 k-points) to 52 s (60 atoms, 24 k-points) on 16 vCPUs (AMD EPYC), summing to 3.2 min.", "r²SCAN single point, 5 runs: from 8 s (10 atoms, 72 k-points) to 45 s (40 atoms, 8 k-points, cell with vacuum) on 4 vCPUs (AMD EPYC), summing to 1.9 min.", "r²SCAN single point with band energies, 3 runs (60 atoms, cell with vacuum): from 49 s (9 k-points, bands at 20 k-points) to 88 s (24 k-points, bands at 26 k-points) on 16 vCPUs (AMD EPYC), summing to 3.2 min.", "r²SCAN single point with band energies, 2 runs (10 atoms, bands at 1 k-point): 6 s (54 k-points) and 9 s (96 k-points) on 4 vCPUs (AMD EPYC).", "HSE06 single point with band energies (10 atoms, 96 k-points, bands at 4 k-points): 26 s on 16 vCPUs (AMD EPYC).", "HSE06 single point, 3 runs (40 atoms, cell with vacuum): from 15 min (4 k-points) to 79 min (10 k-points) on 16 vCPUs (AMD EPYC), summing to 2.5 h.", "Together these used 45 vCPU-hours.", "These runs were for 3 cuts of its faces together."]}}